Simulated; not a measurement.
{"material": "Pm-3m ScPt(110) on Pnma TiSi(210)", "family": "joints between two conductors", "design": {"substrate": "TiSi", "film": "ScPt", "fit": 1}, "method": "One abrupt interface between two stoichiometric slabs in vacuum, at 0 K, with the film strained to the substrate. Indices are on the axes of each space group's standard setting. Each crystal was relaxed beforehand in r²SCAN+rVV10 in VASP. The learned potential PET-MAD ranked its faces and endings, and with D3 chose the arrangement, and but for magnetic metals and some other magnets set the film's thinning and inner displacements and each slab's far face, which DFT holds as they are. r²SCAN+rVV10 in our DFT code (PAW, 480 eV, dipole correction) relaxed up to 6 Å on each side of the interface, and the same atoms of each slab alone, for up to three pairs of endings. The values are those of the pair with the highest work of separation less the cost of its two cuts, which is the potential's less what the bare slabs gain in DFT.", "check_against_measurements": {"summary": "The works were compared with published values for 30 pairs. The 6 pairs of solid elements, whose values rest on estimated surface energies, were 0.27 J/m² off (root mean square), but the 24 of a metal on a carbide, nitride or boride, mostly measured as liquid drops and then raised by 28% (the median by which the solid metals' calculated surface energies exceed their liquids' measured surface tensions), were 1.3 J/m² too high on average, and their differences hardly beat predicting none (1.15 against 1.26 J/m²). The work functions of 41 faces, nearly all of elements, were 0.31 eV off, and 0.11 eV too low on average. Works between other compounds, and the distance, are unchecked. About a fifth of the library was added after this comparison: most of its magnets, ordered alloys and semimetals, every crystal of over 24 atoms, and those with Pr, Nd or a noble gas.", "properties": {"work of separation": {"bar": "missed, with an error in a change of 1.18 J/m², against a bar of 0.45 and 1.44 for predicting no change", "least_change_taken_as_resolved": "1.45 J/m²"}, "contact potential": {"bar": "missed, with an error in a change of 0.41 eV, against a bar of 0.30 and 0.82 for predicting no change", "least_change_taken_as_resolved": "0.45 eV"}}}, "warnings": ["Nothing tests how far the two crystals would react in time, or whether this interface could be grown. Other faces, endings or oxygen contents can give very different values."], "substrate": {"formula": "TiSi", "space_group": "Pnma", "lattice_lengths_A": [6.5, 3.627, 4.988], "face": "(210)", "cells_in_the_ending": 1, "outer_planes_before_relaxing": "Ti₂Si₂, Ti₂Si₂ at 0.7 Å, Ti₂Si₂ at 2.5 Å", "on_the_relaxed_bare_face": "each element's outermost atom lies at a depth of 0.0 Å for Si and 0.4 Å for Ti", "bare_work_function_eV": 4.48}, "film": {"formula": "ScPt", "space_group": "Pm-3m", "lattice_lengths_A": [3.282, 3.282, 3.282], "face": "(110)", "cells_in_the_ending": 1, "outer_planes_before_relaxing": "ScPt, ScPt at 2.3 Å", "on_the_relaxed_bare_face": "each element's outermost atom lies at a depth of 0.0 Å for Sc and 0.2 Å for Pt", "note": "The lattice lengths are the unstrained crystal's, and the bare levels the strained film's.", "bare_work_function_eV": 3.67}, "fit": "6 cells of ScPt(110) on 2 of TiSi(210), with [1-10] along [1-20], in 97.2 Å² and 140 atoms; the film is strained by +4.9% and +1.3% in the plane and −2.3% along its normal", "values": {"work_of_separation_J_per_m2": 2.62, "shortest_distance_across_A": 2.38, "contact_potential_eV": -0.81}, "standard_errors": {}, "definitions": {"work_of_separation_J_per_m2": "The energy to part the interface into two relaxed slabs, with the film still strained.", "shortest_distance_across_A": "The shortest distance between an atom of the substrate and one of the film.", "contact_potential_eV": "The film's work function less the substrate's, on the bare faces that join."}, "search": ["the learned potential PET-MAD, with D3's dispersion, relaxed 32 placings, and has a work of separation of 3.00 J/m² for this one", "TiSi ends, before relaxing and in one cell of its face, in Ti₂Si₂, Ti₂Si₂ at 0.7 Å, Ti₂Si₂ at 2.5 Å", "ScPt ends, before relaxing and in one cell of its face, in ScPt, ScPt at 2.3 Å"], "other_endings": [], "bonding": "shortest distance across 2.38 Å (Pt–Si, the film's atom first); contacts within 1.17 times their covalent radii and 0.7 Å of both atoms' shortest: Pt–Si 6.2 per nm² at 2.38–2.51 Å, Pt–Ti 8.2 per nm² at 2.74–2.95 Å, Sc–Si 10.3 per nm² at 2.75–3.03 Å, Sc–Ti 8.2 per nm² at 2.93–3.24 Å", "structure": {"cell_A": [[0.0, 9.74, 0.0], [-9.976, 0.0, 0.0], [0.0, 0.0, 34.56]], "symbols": "Si Si Ti Ti Ti Ti Si Si Si Si Ti Ti Ti Ti Si Si Si Si Ti Ti Ti Ti Si Si Si Si Ti Ti Ti Ti Si Si Si Si Ti Ti Ti Ti Si Si Si Si Ti Ti Ti Ti Si Si Si Si Ti Ti Ti Ti Si Si Si Si Ti Ti Ti Ti Si Si Si Si Ti Ti Ti Ti Si Si Si Si Ti Ti Ti Ti Si Si Sc Pt Sc Pt Sc Pt Sc Pt Sc Pt Sc Pt Sc Pt Sc Pt Sc Pt Sc Pt Sc Pt Sc Pt Sc Pt Sc Pt Sc Pt Sc Pt Sc Pt Sc Pt Sc Pt Sc Pt Sc Pt Sc Pt Sc Pt Sc Pt Sc Pt Sc Pt Sc Pt Sc Pt Sc Pt Sc Pt", "substrate_atoms": 80, "positions_from_the_learned_potential_A": [[-3.23, 6.54, 6.5], [-4.25, 1.67, 6.5], [-4.38, 8.9, 6.94], [-3.11, 4.03, 6.94], [-0.65, 6.01, 7.36], [-1.85, 1.14, 7.36], [-1.83, 8.3, 7.21], [-0.66, 3.43, 7.21], [-3.16, 9.21, 9.08], [-4.33, 4.34, 9.08], [-4.33, 1.78, 9.17], [-3.15, 6.65, 9.17], [-0.62, 8.62, 9.68], [-1.88, 3.75, 9.68], [-1.75, 1.2, 9.86], [-0.75, 6.07, 9.86], [-3.22, 2.12, 11.48], [-4.27, 6.99, 11.48], [-4.35, 4.42, 11.62], [-3.13, 9.29, 11.62], [-0.64, 1.55, 12.11], [-1.85, 6.42, 12.11], [-1.78, 3.85, 12.25], [-0.73, 8.72, 12.27], [-3.24, 4.78, 13.88], [-4.24, 9.65, 13.88], [-4.35, 7.1, 14.07], [-3.13, 2.23, 14.07], [-0.66, 4.2, 14.54], [-1.85, 9.07, 14.62], [-1.82, 6.51, 14.66], [-0.69, 1.63, 14.6], [-3.19, 7.38, 16.54], [-4.29, 2.51, 16.54], [-4.35, 9.69, 16.36], [-3.13, 4.82, 16.36], [-0.57, 6.84, 16.79], [-1.83, 1.94, 16.76], [-1.81, 9.16, 17.27], [-0.74, 4.26, 17.16], [-8.22, 6.54, 6.5], [-9.24, 1.67, 6.5], [-9.36, 8.9, 6.94], [-8.1, 4.03, 6.94], [-5.64, 6.01, 7.36], [-6.84, 1.14, 7.36], [-6.82, 8.3, 7.21], [-5.65, 3.43, 7.21], [-8.14, 9.21, 9.08], [-9.32, 4.34, 9.08], [-9.32, 1.78, 9.17], [-8.14, 6.65, 9.17], [-5.6, 8.62, 9.68], [-6.87, 3.75, 9.68], [-6.73, 1.2, 9.86], [-5.74, 6.07, 9.86], [-8.2, 2.12, 11.48], [-9.25, 6.99, 11.48], [-9.34, 4.42, 11.62], [-8.12, 9.29, 11.62], [-5.63, 1.55, 12.11], [-6.84, 6.42, 12.11], [-6.75, 3.85, 12.27], [-5.71, 8.72, 12.25], [-8.22, 4.76, 13.9], [-9.24, 9.62, 13.91], [-9.36, 7.07, 14.02], [-8.09, 2.2, 14.02], [-5.63, 4.2, 14.62], [-6.82, 9.07, 14.54], [-6.79, 6.5, 14.6], [-5.66, 1.64, 14.66], [-8.17, 7.44, 16.29], [-9.28, 2.57, 16.29], [-9.32, 0.01, 16.47], [-8.14, 4.88, 16.47], [-5.65, 6.81, 16.76], [-6.91, 1.97, 16.79], [-6.74, 9.13, 17.16], [-5.67, 4.29, 17.27], [-5.39, 7.74, 28.06], [-7.06, 0.43, 27.88], [-5.39, 0.44, 25.84], [-7.07, 7.74, 25.87], [-5.4, 7.75, 23.59], [-7.06, 0.45, 23.59], [-5.43, 0.4, 21.5], [-6.97, 7.78, 21.39], [-4.99, 8.44, 19.14], [-7.27, 0.38, 19.25], [-5.39, 2.87, 28.06], [-7.06, 5.3, 27.88], [-5.39, 5.31, 25.84], [-7.07, 2.87, 25.87], [-5.4, 2.88, 23.59], [-7.06, 5.32, 23.59], [-5.46, 5.16, 21.2], [-7.28, 2.58, 21.27], [-5.38, 2.36, 19.23], [-7.28, 4.47, 19.06], [-8.72, 7.74, 28.06], [-0.41, 0.43, 27.88], [-8.72, 0.44, 25.84], [-0.42, 7.74, 25.87], [-8.72, 7.75, 23.59], [-0.41, 0.45, 23.59], [-8.83, 0.25, 21.4], [-0.2, 7.44, 21.27], [-8.24, 7.33, 19.03], [-0.2, 9.33, 19.06], [-8.72, 2.87, 28.06], [-0.41, 5.3, 27.88], [-8.72, 5.31, 25.84], [-0.42, 2.87, 25.87], [-8.72, 2.88, 23.59], [-0.41, 5.32, 23.59], [-8.62, 5.12, 21.4], [-0.5, 2.9, 21.39], [-9.21, 2.46, 19.03], [-0.2, 5.25, 19.25], [-2.07, 7.74, 28.06], [-3.73, 0.43, 27.88], [-2.07, 0.44, 25.84], [-3.74, 7.74, 25.87], [-2.07, 7.75, 23.59], [-3.73, 0.45, 23.59], [-2.01, 0.28, 21.2], [-3.85, 7.45, 21.4], [-2.11, 7.22, 19.23], [-3.15, 0.83, 18.87], [-2.07, 2.87, 28.06], [-3.73, 5.3, 27.88], [-2.07, 5.31, 25.84], [-3.74, 2.87, 25.87], [-2.07, 2.88, 23.59], [-3.73, 5.32, 23.59], [-2.04, 5.27, 21.5], [-3.62, 2.57, 21.4], [-2.49, 3.57, 19.14], [-4.33, 5.7, 18.87]], "relaxed_positions_A": [[-3.23, 6.54, 6.5], [-4.25, 1.67, 6.5], [-4.38, 8.9, 6.94], [-3.11, 4.03, 6.94], [-0.65, 6.01, 7.36], [-1.85, 1.14, 7.36], [-1.83, 8.3, 7.21], [-0.66, 3.43, 7.21], [-3.16, 9.21, 9.08], [-4.33, 4.34, 9.08], [-4.33, 1.78, 9.17], [-3.15, 6.65, 9.17], [-0.62, 8.62, 9.68], [-1.88, 3.75, 9.68], [-1.75, 1.2, 9.86], [-0.75, 6.07, 9.86], [-3.22, 2.12, 11.48], [-4.27, 6.99, 11.48], [-4.35, 4.42, 11.62], [-3.13, 9.29, 11.62], [-0.64, 1.55, 12.11], [-1.85, 6.42, 12.11], [-1.78, 3.85, 12.26], [-0.73, 8.72, 12.27], [-3.23, 4.8, 13.88], [-4.25, 9.67, 13.88], [-4.36, 7.12, 14.08], [-3.13, 2.25, 14.08], [-0.65, 4.24, 14.54], [-1.86, 9.11, 14.61], [-1.82, 6.54, 14.67], [-0.69, 1.66, 14.62], [-3.18, 7.44, 16.52], [-4.3, 2.57, 16.52], [-4.35, 9.74, 16.4], [-3.13, 4.87, 16.4], [-0.56, 6.88, 16.79], [-1.84, 2.0, 16.78], [-1.79, 9.22, 17.27], [-0.75, 4.29, 17.18], [-8.22, 6.54, 6.5], [-9.24, 1.67, 6.5], [-9.36, 8.9, 6.94], [-8.1, 4.03, 6.94], [-5.64, 6.01, 7.36], [-6.84, 1.14, 7.36], [-6.82, 8.3, 7.21], [-5.65, 3.43, 7.21], [-8.14, 9.21, 9.08], [-9.32, 4.34, 9.08], [-9.32, 1.78, 9.17], [-8.14, 6.65, 9.17], [-5.6, 8.62, 9.68], [-6.87, 3.75, 9.68], [-6.73, 1.2, 9.86], [-5.74, 6.07, 9.86], [-8.2, 2.12, 11.48], [-9.25, 6.99, 11.48], [-9.34, 4.42, 11.62], [-8.12, 9.29, 11.62], [-5.63, 1.55, 12.11], [-6.84, 6.42, 12.11], [-6.76, 3.85, 12.27], [-5.7, 8.72, 12.26], [-8.21, 4.79, 13.9], [-9.25, 9.66, 13.9], [-9.37, 7.1, 14.04], [-8.09, 2.23, 14.04], [-5.62, 4.24, 14.61], [-6.83, 9.11, 14.54], [-6.79, 6.53, 14.62], [-5.66, 1.67, 14.67], [-8.16, 7.48, 16.32], [-9.3, 2.61, 16.32], [-9.33, 0.05, 16.47], [-8.13, 4.92, 16.47], [-5.64, 6.87, 16.78], [-6.93, 2.01, 16.79], [-6.73, 9.16, 17.18], [-5.69, 4.35, 17.26], [-5.4, 7.79, 28.11], [-7.06, 0.48, 27.93], [-5.4, 0.49, 25.88], [-7.07, 7.79, 25.92], [-5.4, 7.8, 23.64], [-7.06, 0.5, 23.64], [-5.43, 0.47, 21.53], [-7.0, 7.85, 21.44], [-5.0, 8.44, 19.19], [-7.24, 0.44, 19.26], [-5.4, 2.92, 28.11], [-7.06, 5.35, 27.93], [-5.4, 5.36, 25.88], [-7.07, 2.92, 25.92], [-5.4, 2.93, 23.64], [-7.06, 5.37, 23.64], [-5.48, 5.22, 21.26], [-7.29, 2.63, 21.3], [-5.36, 2.42, 19.24], [-7.27, 4.53, 19.09], [-8.72, 7.79, 28.11], [-0.41, 0.48, 27.93], [-8.72, 0.49, 25.88], [-0.42, 7.79, 25.92], [-8.73, 7.8, 23.64], [-0.41, 0.5, 23.64], [-8.81, 0.3, 21.43], [-0.2, 7.5, 21.3], [-8.26, 7.36, 19.06], [-0.21, 9.4, 19.09], [-8.72, 2.92, 28.11], [-0.41, 5.35, 27.93], [-8.72, 5.36, 25.88], [-0.42, 2.92, 25.92], [-8.73, 2.93, 23.64], [-0.41, 5.37, 23.64], [-8.65, 5.17, 21.43], [-0.48, 2.98, 21.44], [-9.19, 2.49, 19.06], [-0.24, 5.31, 19.27], [-2.07, 7.79, 28.11], [-3.74, 0.48, 27.93], [-2.07, 0.49, 25.88], [-3.74, 7.79, 25.92], [-2.08, 7.8, 23.64], [-3.74, 0.5, 23.64], [-2.0, 0.34, 21.26], [-3.86, 7.48, 21.44], [-2.12, 7.28, 19.23], [-3.11, 0.84, 18.91], [-2.07, 2.92, 28.11], [-3.74, 5.35, 27.93], [-2.07, 5.36, 25.88], [-3.74, 2.92, 25.92], [-2.08, 2.93, 23.64], [-3.74, 5.37, 23.64], [-2.05, 5.34, 21.53], [-3.62, 2.61, 21.44], [-2.48, 3.57, 19.19], [-4.37, 5.7, 18.91]], "largest_force_eV_per_A": 0.016}, "run_times": ["structure search with the learned potential PET-MAD and D3 (140 atoms): 155 s on 16 vCPUs (Intel Xeon).", "r²SCAN+rVV10 relaxation of a slab in our DFT code, 3 runs (60 to 140 atoms): 40 to 310 s each on 16 vCPUs (AMD EPYC).", "r²SCAN+rVV10 single point of a slab in our DFT code, 3 runs (60 to 140 atoms): 133 to 578 s each on 16 vCPUs (Intel Xeon)."]}